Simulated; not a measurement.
{"formula": "MgPd4Au3", "space_group": "I4/mmm", "property": "surface energy and work function", "of": {"face": "(0 0 1)", "terminations": ["2 Pd, with MgAu at 1.92 Å beneath it as cut", "2 Au, with 2 Pd at 2.00 Å beneath it as cut"]}, "method": {"name": "r²SCAN on a slab", "program": "dft", "known_error": "In our r²SCAN tests, work functions were 0.2 eV too low on average and up to 0.7 (37 faces of 16 crystals), and five elements' mean surface energies within 21% of measurement; compounds' are untested."}, "notes": ["The surface stress is rough: in our test on one face of a metal, it went from 0.8 to 1.9 N/m with the mesh and the thickness.", "The cut breaks 49.1 Pd–Au (2.83 to 2.85 Å) bonds per nm², for the two new faces together.", "The slab's two sides differ, so its energy and stress are their means, and any pair of numbers is in the order of the terminations.", "The slab is bare and stoichiometric. A learned potential (PET-OMat) chose its cut and starting positions, from which r²SCAN relaxed it, with its middle held. A reconstruction may have been missed, and no other thickness was tried.", "The values leave out spin–orbit coupling."], "structure": {"cell": {"a": 4.035, "c": 15.687}, "sites": [["Mg", "2a", 0, 0, 0], ["Pd", "8g", 0, 0.5, 0.1224], ["Au", "2b", 0, 0, 0.5], ["Au", "4e", 0, 0, 0.2511]], "relaxed_in": "r²SCAN", "starting_structure": "a calculated one from the Alexandria database", "slab": {"atoms": 16, "thickness_A": 15.7, "surface_cell": {"a": 4.04, "b": 4.04, "gamma": 90.0}}}, "values": {"mean_surface_energy_J_per_m2": 1.44, "work_function_eV": [4.95, 5.28], "mean_tensile_surface_stress_averaged_over_directions_N_per_m": 2.5, "outer_atoms_move_out_from_slab_middle_A": [{"Pd": -0.02}, {"Au": -0.01}]}, "ground_state": {"method": "r²SCAN", "program": "dft", "energy_above_hull_meV_per_atom": 11, "magnetic_order": "none"}, "run_times": {"this_property": ["The learned potential PET-OMat, first guess at the structure, which DFT may not use (8 atoms): 9 s on 4 vCPUs (AMD EPYC).", "The learned potential PET-OMat, screening and relaxations of candidate slabs, 3 runs (at most 112 atoms): from 39 s (1 face) to 2.5 min (14 faces) on 16 vCPUs, summing to 3.9 min.", "r²SCAN relaxation in a fixed cell, 5 runs (cell with vacuum): from 18 s (16 atoms, 81 k-points, 3 steps) to 3.7 min (48 atoms, 25 k-points, 4 steps) on 16 vCPUs (Intel Xeon), summing to 9.5 min.", "r²SCAN single point, 6 runs: from 1.7 min (8 atoms, 1,740 k-points) to 5.2 min (48 atoms, 49 k-points, cell with vacuum) on 16 vCPUs (Intel Xeon), summing to 16 min.", "r²SCAN single point, 3 runs: from 86 s (16 atoms, 196 k-points, cell with vacuum) to 3.2 min (8 atoms, 1,666 k-points) on 4 vCPUs (Intel Xeon), summing to 6.4 min.", "Together these used 8.3 vCPU-hours.", "These runs were for 5 cuts of its faces together."]}}